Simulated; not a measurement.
{"formula": "CsPtIO6", "space_group": "P312", "property": "spin–orbit splittings at the band edges", "method": {"name": "r²SCAN with spin–orbit coupling", "program": "dft", "known_error": "In our tests on 11 semiconductors with no atom heavier than tellurium, r²SCAN's split-off energies were typically 5% under the measured ones (in Carrier and Wei, arXiv:cond-mat/0403409), while its gaps are usually too narrow, and its spin splittings have had only one test against measurement (Sakano et al., arXiv:1205.3005)."}, "notes": ["The bands, and so the gap, were made self-consistent with spin–orbit coupling, with no atom moved.", "Coordinates of k are in the reciprocal axes of the conventional cell.", "The remaining notes are on the crystal's structure and ground state.", "In our tests on compounds of Rh, Ir, Pd, Pt or Au with oxygen or a halogen, the gap in r²SCAN was typically 30 to 50% narrower than HSE06's, which may itself be too wide.", "With spin–orbit coupling a gap in r²SCAN is usually too narrow, so it needn't be nearer the real one than the gap without."], "structure": {"cell": {"a": 5.193, "c": 6.858}, "sites": [["Cs", "1a", 0, 0, 0], ["Pt", "1d", "1/3", "2/3", 0.5], ["I", "1f", "2/3", "1/3", 0.5], ["O", "6l", 0.3764, 0.0146, 0.656]], "relaxed_in": "r²SCAN", "starting_structure": "a calculated one from the Open Quantum Materials Database"}, "values": {"r²SCAN_gap_without_the_coupling_eV": 2.52, "r²SCAN_gap_with_the_coupling_eV": 2.34, "valence_top_at": "near k = (0.67, −0.33, 0.08)", "conduction_bottom_at": "near k = (0.33, 0.33, 0.12)", "valence_spin_splitting_meV": 130, "conduction_spin_splitting_meV": 160}, "ground_state": {"method": "r²SCAN", "program": "dft", "energy_above_hull_meV_per_atom": 3, "magnetic_order": "none"}, "notes_on_the_results": {"notes": ["Without the coupling, neither edge is a threefold level that lies clear of the other bands, so no split-off energy is given.", "Spins at the valence edge: the band's two branches lie 133 meV apart, with their spins along [0 0 1]. The edge is a valley away from the k-points at which time reversal makes them meet, so it has no linear coefficient. Of such points the band comes nearest to the edge at M, 65 meV lower, near which its branches part by 2αk, with α of 0.28 eV Å roughly along [0 3 1], 0.07 along [2 1 0], and next to nothing at right angles to both.", "Spins at the conduction edge: the band's two branches lie 159 meV apart, with their spins along [0 0 1]. The edge is a valley away from the k-points at which time reversal makes them meet, so it has no linear coefficient."]}, "run_times": {"this_property": ["r²SCAN+SOC single point with band energies (9 atoms, 81 k-points, with a search for the band edges over many further k-points): 22 s on 16 vCPUs (Intel Xeon)."]}}